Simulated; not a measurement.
{"formula": "WCr2Al", "space_group": "Fm-3m", "property": "magnetic ground state among collinear orders", "method": {"name": "r²SCAN", "program": "dft", "known_error": "On metals of V to Ni other than oxides and halides in our tests, it told rightly whether a magnet has a net moment or is an antiferromagnet in 82 of 96, made strong magnets' net moments 14% too large on average, and gave moments to 13 of 22 that have no magnetic order. Its competing phases and elements may have used any of our builds. Put on one zero, their energies agreed within 0.13 meV per atom in nine of ten, but about one magnetic run in fifty ended in another state."}, "notes": ["The moments are spins alone, and a site's is that within a sphere whose radius is about 0.4 of its atom's shortest bond.", "The values with spin–orbit coupling rest on a further run, with no atom moved and the spins started along c. All the others leave it out.", "r²SCAN puts the magnetic metals Cr, Fe and Co too low in energy beside many of their compounds, so one that has been made can seem unstable, most of all where that element is among its competing phases.", "In our tests r²SCAN made most magnetic metals' net moments too large, a few by over half. A weak moment can be several times too large, and even a large one may not be real.", "The magnetic orders were compared without spin–orbit coupling, which is strong on W, and can change which is lowest."], "caution": "Some of these results are doubtful; see the notes after them.", "values": {"magnetic_order": "ferrimagnetic", "kind_of_order_is_decided_in_this_method": true, "net_moment_μB_per_formula_unit": 3.0, "magnetisation_T": 0.64, "site_moments_μB": {"W": -0.7, "Cr": 1.87, "Al": -0.03}, "spin_polarisation_at_fermi_level_percent": -99, "whole_band_gap_of_the_insulating_spin_eV": 0.48, "with_spin_orbit": {"sizes_of_spin_moments_μB": {"W": 0.7, "Cr": 1.87}, "net_spin_moment_μB_per_formula_unit": 3.01}, "without_it_on_the_same_k_points": {"sizes_of_spin_moments_μB": {"W": 0.7, "Cr": 1.87}, "net_spin_moment_μB_per_formula_unit": 3.0}, "list_of_orders": [{"order": "the ground state's order (spins opposed in all of the Cr–W pairs at 2.61 Å and none of the Cr–Cr pairs at 3.01 Å)", "energy_meV_per_magnetic_atom": 0}, {"order": "spins opposed in 2/3 of the Cr–Cr pairs at 3.01 Å (no moment on W)", "energy_meV_per_magnetic_atom": 205}, {"order": "spins opposed in 3/4 of the Cr–W pairs at 2.61 Å and half of the Cr–Cr pairs at 3.01 Å (0.3 μB on W)", "energy_meV_per_magnetic_atom": 207}]}, "structure": {"cell": {"a": 6.022}, "sites": [["W", "4a", 0, 0, 0], ["Cr", "8c", 0.25, 0.25, 0.25], ["Al", "4b", 0.5, 0.5, 0.5]], "relaxed_in": "r²SCAN", "starting_structure": "a calculated one from the Alexandria database"}, "ground_state": {"method": "r²SCAN", "program": "dft", "energy_above_hull_meV_per_atom": 62}, "notes_on_the_results": {"notes": ["By their coarse meshes of k-points, the list's energies can be several meV off.", "The polarisation is averaged over about 0.1 eV, and is negative since it favours the minority spin.", "This is the lowest state found from 14 collinear starts. The list's distances and energies, per Cr, are from rougher runs with fewer k-points, on the structure relaxed from parallel spins. Some spins of a parallel start turned over by themselves, so there is no relaxed parallel state to compare with. The list leaves out further states, from +336 up.", "It is a half-metal, with its gap in the majority spin."]}}